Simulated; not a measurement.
{"material": "amorphous Hf₇₇Nb₂₃ oxide", "nominal_atomic_percent": {"Hf": 24.72, "Nb": 7.38, "O": 67.9}, "how_its_cells_were_made": "The learned potential PET-MAD-S 1.6 cooled 6 melts of about 102 atoms (starting temperature 4100 to 4400 K) at 89 to 98 K/ps, with its pressure corrected to DFT's, to 45% of their starting temperature, and then to 300 K in a few ps. VASP, in r²SCAN+rVV10 without spin, then relaxed each glass's atoms and volume at 0 K. Springs kept the hot anions from pairing. So fast a quench leaves more disorder than a real glass has, and the composition may really crystallise or unmix.", "cell": "Number 3 of 6. One cell's values scatter about the glass's.", "atoms_in_the_cell": {"Hf": 25, "Nb": 6, "O": 65}, "structure": {"method": "A learned potential's quench, last relaxed in r²SCAN+rVV10 by our DFT code.", "cubic_cell_side_angstrom": 10.576, "positions_angstrom": {"Hf": [[5.19, 1.18, 1.36], [0.52, 8.8, 4.82], [6.75, 7.92, 5.45], [1.4, 6.09, 3.19], [3.75, 6.67, 5.83], [1.76, 3.96, 6.67], [7.67, 10.02, 3.14], [6.2, 1.74, 8.6], [0.76, 0.67, 7.66], [4.11, 9.53, 8.54], [4.26, 7.02, 0.32], [2.49, 1.09, 4.96], [1.36, 4.62, 0.07], [4.01, 4.25, 8.84], [10.39, 9.17, 1.64], [6.8, 6.96, 8.68], [1.16, 8.22, 8.76], [8.48, 6.16, 3.19], [8.36, 10.11, 7.11], [3.81, 3.89, 3.57], [5.67, 1.12, 5.43], [9.67, 6.44, 6.35], [6.44, 4.56, 6.05], [6.37, 4.47, 0.43], [9.55, 6.57, 10.55]], "Nb": [[7.36, 2.84, 2.92], [1.97, 1.47, 1.53], [9.32, 2.52, 5.19], [7.21, 9.68, 10.45], [3.54, 9.08, 3.46], [9.22, 3.81, 8.41]], "O": [[6.18, 1.01, 3.31], [7.18, 2.2, 1.15], [0.92, 2.82, 0.88], [8.42, 3.69, 6.46], [8.6, 10.12, 1.16], [5.37, 5.69, 9.35], [3.16, 5.41, 10.33], [8.62, 1.44, 3.63], [7.48, 4.69, 2.16], [8.14, 8.19, 9.75], [5.46, 3.46, 7.42], [3.66, 7.87, 2.05], [6.59, 2.99, 4.75], [2.19, 10.2, 8.6], [4.09, 10.43, 4.91], [2.29, 5.03, 4.86], [9.9, 4.5, 9.99], [2.35, 2.25, 3.27], [10.2, 2.28, 8.29], [5.21, 3.15, 2.32], [1.83, 10.09, 3.68], [5.31, 5.77, 1.41], [4.85, 0.59, 7.46], [0.97, 7.97, 2.71], [2.96, 8.15, 9.73], [1.32, 10.22, 6.0], [9.68, 9.59, 3.57], [7.59, 3.26, 9.09], [3.79, 0.01, 2.26], [2.14, 1.97, 6.8], [5.82, 6.44, 6.77], [0.78, 6.33, 9.41], [0.0, 8.38, 10.39], [0.07, 4.81, 7.12], [9.64, 0.82, 6.11], [3.77, 8.2, 7.17], [7.44, 7.96, 3.53], [4.93, 5.15, 4.75], [7.78, 6.05, 5.18], [10.13, 9.7, 8.12], [4.06, 2.44, 5.06], [6.24, 9.8, 1.58], [0.51, 2.89, 5.17], [5.58, 8.33, 9.83], [7.65, 5.84, 10.31], [2.07, 3.66, 8.82], [5.49, 0.32, 10.03], [7.19, 1.31, 6.81], [4.9, 8.0, 4.58], [2.38, 7.65, 4.59], [10.24, 6.37, 4.34], [9.0, 8.38, 5.94], [0.22, 5.63, 1.52], [8.93, 3.87, 3.78], [8.44, 5.98, 7.89], [3.4, 1.74, 0.46], [6.86, 8.68, 7.42], [7.0, 9.99, 5.15], [3.3, 5.23, 7.19], [7.76, 0.29, 9.04], [1.0, 0.01, 0.97], [5.2, 3.03, 10.0], [0.73, 7.55, 6.76], [2.62, 4.84, 2.22], [9.04, 7.4, 1.72]]}}, "density": {"method": "The volume that VASP's r²SCAN+rVV10 gave after the learned potential's quench.", "known_error": "It was 4% from the measured density (root mean square) in 45 oxide glasses and dense films.", "g_per_cm3": 8.51}, "thermal_conductivity": {"method": "Calculated by the harmonic theory of Allen and Feldman, in r²SCAN+rVV10 without spin, by our plane-wave PAW DFT code. That relaxed the cell's atoms again at its volume, to 0.003 eV/Å, and found its force constants by perturbation theory, at 500 eV and Γ. They were interpolated to 4×4×4 wavevectors, with the long-ranged forces of the Born charges. A mode's diffusivity sums its couplings to the others by the heat flux, and we gave that sum's delta function a Gaussian's standard deviation of 1.2 meV, which is four spacings of the lower half of the modes. The modes have Bose–Einstein statistics, and the structure is frozen at every temperature. Anharmonicity, the long free paths of sound waves, any electrons' heat and a film's interfaces are left out.", "known_error": "It usually reads low, and it failed its check on films. For about 55 bulk oxide glasses at room temperature, it gave a median 0.8 of the measured value, and 0.65 to 1.1 for eight in ten. About a quarter of those were measured as diffusivities, which we multiplied by our own heat capacities. For 19 oxide and nitride films the median was 0.8 too, but that range was 0.5 to 1.6, and it predicted the changes between one laboratory's films no better than assuming none. In–Zn and In–Ga–Zn oxides read 0.45 to 0.75, and no oxide of Hf or Zr could be checked. Other temperatures are nearly unchecked, and the cold values can be much lower still, as Si₃N₄'s was at 100 K.", "cautions": ["Some of these results are doubtful; see the notes after them."], "at_300_k_w_per_m_k": 0.848, "along_x_y_and_z_at_300_k_w_per_m_k": [0.83, 0.874, 0.841], "by_temperature_w_per_m_k": {"100 K": 0.4, "150 K": 0.56, "200 K": 0.686, "250 K": 0.78, "300 K": 0.848, "400 K": 0.936, "500 K": 0.985, "600 K": 1.01}, "notes_on_the_results": {"cautions": ["In this cell, some interpolated modes away from Γ are imaginary, and are left out."]}}, "dielectric_response": {"method": "Perturbation theory in r²SCAN+rVV10 by our DFT code, on a shifted 2×2×2 mesh, with the ions' part from the harmonic modes at Γ. One soft mode can dominate that part in a cell.", "known_error": "These weren't themselves checked against measurements. In 356 oxide cells both constants were a median 2% above those of a method in VASP, whose static constant erred by about 25% against measured oxides. That one was 1.6 to 1.8 times too high for five of nine films with much La or Zr, and only 0.4 to 0.6 of the four highest measured constants, those of Nb₂O₅, SrTa₂O₆, LaLuO₃ and a bismuth borate.", "electronic_dielectric_constant": 4.55, "static_dielectric_constant": 22.5, "mean_born_charges_e": {"Hf": 5.15, "Nb": 5.62, "O": -2.5}}, "run_times": ["r²SCAN+rVV10 relaxation, perturbation theory with a field and Allen–Feldman sums in our DFT code (96 atoms): 680 s on 16 vCPUs (AMD EPYC)."]}